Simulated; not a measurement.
{"series": "He through openings in monolayer h-BN", "what_changes": "the opening", "about": "These values are gathered from the members' own records, and the series may have further members that aren't given here. A pair of members is compared in the methods that have both. The methods disagree on it if two put it in opposite orders, each by more than any stated margin, and it's otherwise too close to tell if one is within that margin. Signs are counted likewise. A percentage is null where the mean size is within the margin. Agreement between methods doesn't show that they're right.", "quantities": [{"quantity": "the highest saddle on the lowest way through that was found, over the free gas and the empty sheet (negative where it's no barrier to a molecule that comes from the gas), in eV", "methods_and_checks": ["Plane-wave PAW DFT in VASP 6.6.1, on a neutral, free-standing sheet. r²SCAN+rVV10 (in TaS₂ and NbS₂, rev-vdW-DF2) relaxed the minima and paths, which the learned potential PET-MAD-S 1.6 proposed, and the other functionals are single points at its structures. Energies are static, with no zero-point terms. This kind missed four of its five marks against measurements, in r²SCAN+rVV10, one of them only for want of two rates. The barriers out of bilayer silica's cage for Ar, Kr and Xe are 1% under, 11% over and 22% over those that we infer from release temperatures on Ru (Zhong et al., Adv. Funct. Mater. 29, 1806583), so their rise from Ar to Xe is 57% too steep. Ten wells on graphene are 19% deeper in all than values scaled from graphite's, and neon's twice as deep. Three wells' heights are within 4%. Of twelve measured limits on rates through perfect sheets, ten are met, and for two we have no rate. We found no measured barrier for a known vacancy, boundary or hole, so those are unchecked. The search can miss a lower path or minimum. Eight random cases were searched again, harder and from another seed: seven gave the same within 2 meV, and one a top 16% higher. In cells 1.8 times as large, three cases on graphene and h-BN had tops and wells within 7%. The other functionals are at the main one's lattice constant, so part of their spread is strain. In graphene and h-BN, RPBE gains about 0.8 eV for each Å by which the sheet's bonds lengthen in all, which can be most of a low barrier, and rev-vdW-DF2 a third of that. On the chalcogenides that turns the relaxations' noise into up to 0.01 eV, or all of helium's well. "], "members": [{"member": "no defect", "r²SCAN+rVV10": 9.18, "HSE06+D3(BJ)": 9.12, "rev-vdW-DF2": 8.98, "RPBE+D3(0)": 9.14}, {"member": "a single B vacancy", "r²SCAN+rVV10": 1.82, "HSE06+D3(BJ)": 1.78, "rev-vdW-DF2": 1.95, "RPBE+D3(0)": 1.87}, {"member": "a single N vacancy", "r²SCAN+rVV10": 3.65, "HSE06+D3(BJ)": 3.62, "rev-vdW-DF2": 3.61, "RPBE+D3(0)": 3.66}, {"member": "a divacancy", "note": "At the top the sheet's bonds are 0.49 Å shorter in all than when it is empty. By a fit across our cases, that alone raises RPBE+D3(0)'s value by about 0.4 eV, as the sheet isn't at its own lattice constant, so the spread here isn't that of the fully relaxed methods.", "r²SCAN+rVV10": 1.49, "HSE06+D3(BJ)": 1.5, "rev-vdW-DF2": 2.1, "RPBE+D3(0)": 2.02}, {"member": "a four-atom hole (one N and its three neighbours) whose 6 rim atoms are replaced by O", "r²SCAN+rVV10": 0.09, "HSE06+D3(BJ)": 0.103, "rev-vdW-DF2": 0.133, "RPBE+D3(0)": 0.146}, {"member": "a four-atom hole (one N and its three neighbours) whose 6 rim atoms each carry one H", "r²SCAN+rVV10": 0.226, "HSE06+D3(BJ)": 0.237, "rev-vdW-DF2": 0.281, "RPBE+D3(0)": 0.24}, {"member": "a six-atom hole (one ring) whose 6 rim atoms each carry one H", "note": "At the top the sheet's bonds are 0.16 Å longer in all than when it is empty. By a fit across our cases, that alone lowers RPBE+D3(0)'s value by about 0.1 eV, as the sheet isn't at its own lattice constant, so the spread here isn't that of the fully relaxed methods.", "r²SCAN+rVV10": 0.49, "HSE06+D3(BJ)": 0.51, "rev-vdW-DF2": 0.47, "RPBE+D3(0)": 0.33}, {"member": "a triangular nine-atom hole (six B and three N) whose 9 rim atoms each carry one H", "r²SCAN+rVV10": 0.019, "rev-vdW-DF2": -0.001, "RPBE+D3(0)": -0.04}, {"member": "a ten-atom hole (two fused rings) whose 8 rim atoms each carry one H", "note": "At the top the sheet's bonds are 0.11 Å longer in all than when it is empty. By a fit across our cases, that alone lowers RPBE+D3(0)'s value by about 0.1 eV, as the sheet isn't at its own lattice constant, so the spread here isn't that of the fully relaxed methods.", "r²SCAN+rVV10": 0.061, "HSE06+D3(BJ)": 0.07, "rev-vdW-DF2": 0.032, "RPBE+D3(0)": -0.035}, {"member": "a 13-atom hole (the three rings about one B) whose 9 rim atoms each carry one H", "note": "In r²SCAN+rVV10 the path's images show no hump of over 0.02 eV, so no saddle was climbed."}, {"member": "a 16-atom hole (four rings, fused as in pyrene) whose 10 rim atoms each carry one H", "note": "In r²SCAN+rVV10 the path's images show no hump of over 0.02 eV, so no saddle was climbed."}, {"member": "a triangular 16-atom hole (ten B and six N) whose 12 rim atoms are replaced by O", "note": "In r²SCAN+rVV10 the path's images show no hump of over 0.02 eV, so no saddle was climbed."}]}, {"quantity": "the lowest unbonded minimum that was found at the opening before any hump of the way through, from above, over the free gas and the empty sheet (negative where it binds), in eV", "methods_and_checks": ["Plane-wave PAW DFT in VASP 6.6.1, on a neutral, free-standing sheet. r²SCAN+rVV10 (in TaS₂ and NbS₂, rev-vdW-DF2) relaxed the minima and paths, which the learned potential PET-MAD-S 1.6 proposed, and the other functionals are single points at its structures. Energies are static, with no zero-point terms. This kind missed four of its five marks against measurements, in r²SCAN+rVV10, one of them only for want of two rates. The barriers out of bilayer silica's cage for Ar, Kr and Xe are 1% under, 11% over and 22% over those that we infer from release temperatures on Ru (Zhong et al., Adv. Funct. Mater. 29, 1806583), so their rise from Ar to Xe is 57% too steep. Ten wells on graphene are 19% deeper in all than values scaled from graphite's, and neon's twice as deep. Three wells' heights are within 4%. Of twelve measured limits on rates through perfect sheets, ten are met, and for two we have no rate. We found no measured barrier for a known vacancy, boundary or hole, so those are unchecked. The search can miss a lower path or minimum. Eight random cases were searched again, harder and from another seed: seven gave the same within 2 meV, and one a top 16% higher. In cells 1.8 times as large, three cases on graphene and h-BN had tops and wells within 7%. The other functionals are at the main one's lattice constant, so part of their spread is strain. In graphene and h-BN, RPBE gains about 0.8 eV for each Å by which the sheet's bonds lengthen in all, which can be most of a low barrier, and rev-vdW-DF2 a third of that. On the chalcogenides that turns the relaxations' noise into up to 0.01 eV, or all of helium's well. "], "members": [{"member": "no defect", "r²SCAN+rVV10": -0.015, "HSE06+D3(BJ)": -0.02, "rev-vdW-DF2": -0.021}, {"member": "a single B vacancy", "r²SCAN+rVV10": -0.014, "HSE06+D3(BJ)": -0.019, "rev-vdW-DF2": -0.022, "RPBE+D3(0)": -0.029}, {"member": "a single N vacancy", "HSE06+D3(BJ)": -0.023, "rev-vdW-DF2": -0.024}, {"member": "a divacancy", "r²SCAN+rVV10": -0.014, "HSE06+D3(BJ)": -0.019, "rev-vdW-DF2": -0.02, "RPBE+D3(0)": -0.024}, {"member": "a four-atom hole (one N and its three neighbours) whose 6 rim atoms are replaced by O", "r²SCAN+rVV10": -0.021, "HSE06+D3(BJ)": -0.025, "RPBE+D3(0)": -0.033}, {"member": "a four-atom hole (one N and its three neighbours) whose 6 rim atoms each carry one H", "r²SCAN+rVV10": -0.018, "HSE06+D3(BJ)": -0.028, "rev-vdW-DF2": -0.021, "RPBE+D3(0)": -0.03}, {"member": "a six-atom hole (one ring) whose 6 rim atoms each carry one H", "r²SCAN+rVV10": -0.012, "HSE06+D3(BJ)": -0.011, "rev-vdW-DF2": -0.021, "RPBE+D3(0)": -0.032}, {"member": "a triangular nine-atom hole (six B and three N) whose 9 rim atoms each carry one H", "r²SCAN+rVV10": -0.014, "HSE06+D3(BJ)": -0.023, "rev-vdW-DF2": -0.021, "RPBE+D3(0)": -0.033}, {"member": "a ten-atom hole (two fused rings) whose 8 rim atoms each carry one H", "r²SCAN+rVV10": -0.012, "HSE06+D3(BJ)": -0.011, "rev-vdW-DF2": -0.025, "RPBE+D3(0)": -0.042}, {"member": "a 13-atom hole (the three rings about one B) whose 9 rim atoms each carry one H", "HSE06+D3(BJ)": -0.025, "rev-vdW-DF2": -0.028, "RPBE+D3(0)": -0.048}, {"member": "a 16-atom hole (four rings, fused as in pyrene) whose 10 rim atoms each carry one H", "r²SCAN+rVV10": -0.014, "HSE06+D3(BJ)": -0.027, "rev-vdW-DF2": -0.021, "RPBE+D3(0)": -0.038}, {"member": "a triangular 16-atom hole (ten B and six N) whose 12 rim atoms are replaced by O"}]}]}